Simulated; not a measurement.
{"formula": "LaCuOSe", "space_group": "P4/nmm", "property": "point defect", "of": {"defect": "Se vacancy"}, "method": {"name": "HSE06 supercell at one k-point, with the atoms held where r²SCAN left them after a search in PBEsol, and corrected for its size", "program": "VASP 6.6.1, with our DFT code for the band gap and the permittivities, and pydefect 0.10.1 for the correction", "known_error": "Seven anion vacancies' levels were 0.5 eV from measured ones on average."}, "notes": ["Charges from +2 to −2 were calculated, in a supercell of 64 atoms whose images lie 11.5 Å apart. There, at one mean-value k-point, away from Γ, VASP relaxed twelve defect structures with PBEsol, and then, with r²SCAN, the best at each charge that the defect held. A relaxation stops, often at its first step in the second functional, once it is predicted to gain under 4 meV more in the first or 8 meV in the second, and that gain is counted. One that runs out of steps may have up to 50 meV left. The size correction (after Kumagai and Oba) uses a static permittivity of 17 to 21 by axis.", "Only the nearest neighbours are listed, so longer bonds may be left out.", "The remaining notes are on the crystal's structure and ground state.", "r²SCAN puts Cu's and Ag's filled d levels too high, so such a compound's gap is typically 0.6 to 1.1 eV too narrow, and can close."], "caution": "Some of these results are doubtful; see the notes after them.", "values": {"host_band_gap_eV": 2.71, "stable_charges": [2, 0, -1, -2], "transition_levels": [{"charges": "+2/0", "above_valence_band_eV": 0.52, "below_conduction_band_eV": 2.19}, {"charges": "0/-1", "above_valence_band_eV": 2.27, "below_conduction_band_eV": 0.45}, {"charges": "-1/-2", "above_valence_band_eV": 2.28, "below_conduction_band_eV": 0.43}]}, "structure": {"origin_choice": 2, "cell": {"a": 4.057, "c": 8.815}, "sites": [["La", "2c", 0.25, 0.25, 0.3596], ["Cu", "2a", 0.75, 0.25, 0], ["O", "2b", 0.75, 0.25, 0.5], ["Se", "2c", 0.25, 0.25, 0.8331]], "relaxed_in": "r²SCAN", "starting_structure": "a measured one from the Crystallography Open Database"}, "ground_state": {"method": "r²SCAN", "program": "our DFT code", "energy_above_hull_meV_per_atom": 0, "magnetic_order": "none"}, "notes_on_the_results": {"notes": ["VASP then ran HSE06 on five of the defect's structures and on the perfect cell, with the atoms held. Those are the states that were stable in r²SCAN or might become so, and the hybrid hasn't tested any other charge. The valence-band top is the perfect cell's highest level, moved by r²SCAN's step from its k-point to the true top, and the gap of 2.7 eV is HSE06's by our DFT code.", "As the Fermi level rises through the gap, the defect's charge goes from +2 to 0, then −1, then −2. (+2/0) lies 0.52 eV above the valence-band top and 2.19 eV below the conduction-band bottom. It takes more than one electron at once (negative U), and there the charge +1 lies 0.17 eV higher. (0/−1) lies 2.27 eV above the valence-band top and 0.45 eV below the conduction-band bottom. (−1/−2) lies 2.28 eV above the valence-band top and 0.43 eV below the conduction-band bottom.", "Counting from the valence-band top, the study from r²SCAN's energies, in the same gap, has (+2/0) at 0.45 eV; (0/−2) at 2.18 eV.", "At a charge of +2, its 4 nearest Cu (at first 2.51 Å away) move about 0.6 Å outwards. At a charge of 0, its 4 nearest Cu (at first 2.51 Å away) move by up to 0.6 Å inwards. At a charge of −1, with one unpaired electron and 47% of the atoms' spin on four Cu, one Cu atom nearby moves 1.0 Å towards the site, and then has 3 Cu at 2.44 Å, 1 Se at 2.79 Å and 2 La at 3.36 Å, while one other Cu atom moves 1.0 Å towards the site. At a charge of −2, one Cu atom nearby moves 1.3 Å towards the site, and then has 3 Cu at 2.34 to 2.42 Å, 1 Se at 2.72 Å and 2 La at 3.15 to 3.18 Å, while one other Cu atom moves 1.2 Å towards the site.", "Much of the conduction-band bottom lies on La, whose 4f levels r²SCAN misplaces, so the defect's levels are less sure than usual.", "The charge −1 is stable by only 0.01 eV, which is within this method's error, so it may not be stable at all. HSE06 often makes so wide a gap too narrow, by a few tenths of an eV or, in the widest, by over 2 eV, so levels may lie further from one edge or both than is given, and one just inside the true gap may be missed."]}, "run_times": {"this_property": ["Our DFT code, r²SCAN single point (8 atoms, 64 k-points): 8 s on 4 vCPUs (AMD EPYC).", "Our DFT code, HSE06 single point with band energies (8 atoms, 64 k-points, bands at 2 k-points): 39 s on 16 vCPUs (AMD EPYC).", "Our DFT code, r²SCAN single point with band energies (8 atoms, 128 k-points, bands at 4 k-points): 8 s on 4 vCPUs (AMD EPYC).", "Our DFT code, r²SCAN DFPT Γ-point phonons, permittivity and Born charges with their ground state (8 atoms, 100 k-points, further k-points of its own for the field's response): 32 s on 16 vCPUs (AMD EPYC).", "pydefect, finite-size charge corrections, 17 runs: 2 to 3 s each on 4 vCPUs, summing to 38 s.", "Its runs, timed or not, include those on the perfect crystal, and the semilocal search for the defect's structures."]}}